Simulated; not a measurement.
{"formula": "ZrRhPdIn", "space_group": "F-43m", "property": "Bader charges", "method": {"name": "r²SCAN, with Bader's analysis of the density", "program": "our DFT code", "known_error": "In our tests on over 100 crystals, our DFT code's and VASP's mean charges of an element differed by 0.01 e in the median, and by about 0.3 e at most, in perchlorates, where our DFT code's match a calculation with all the electrons."}, "notes": ["A Bader charge is not an oxidation state: in a salt it's usually smaller, and in an alloy it also counts how the atoms share the space.", "Our own script averages the atoms' charges, and gives any maximum of the density on a bond between two like atoms of a non-metal or metalloid to those atoms.", "Electrons between the atoms, as in an electride, count as an atom's unless the density has a maximum there."], "values": {"mean_charges_e": {"Zr": 1.71, "Rh": -1.16, "Pd": -0.92, "In": 0.36}, "mean_basin_volumes_Å3": {"Zr": 13.3, "Rh": 20.4, "Pd": 19.2, "In": 16.8}}, "structure": {"cell": {"a": 6.529}, "sites": [["Zr", "4a", 0, 0, 0], ["Rh", "4c", 0.25, 0.25, 0.25], ["Pd", "4d", 0.75, 0.75, 0.75], ["In", "4b", 0.5, 0.5, 0.5]], "relaxed_in": "r²SCAN", "starting_structure": "a calculated one from the Alexandria database"}, "ground_state": {"method": "r²SCAN", "program": "our DFT code", "energy_above_hull_meV_per_atom": 40, "magnetic_order": "none"}, "run_times": {"this_property": ["Our DFT code, r²SCAN single point with Bader charges (4 atoms, 15×15×15 k-mesh): 16 s on 4 vCPUs (AMD EPYC)."]}}